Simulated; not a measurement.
{"formula": "KCuTe", "space_group": "P6_3/mmc", "property": "large polarons", "method": {"name": "r²SCAN+rVV10, by Fröhlich's model and Feynman's solution of it, from the band masses, the Born charges and the vibrations at Γ, with the response to a field in r²SCAN", "program": "dft", "known_error": "In our tests on six simple semiconductors and halides, the electrons' coupling lay within 20% of the value that follows from measurements in five (listed by Devreese, arXiv:cond-mat/0004497) and was half of it in CuCl (whose measured phonon we took from memory), and holes, edges of d or f bands and compounds of Pb, Bi or Po weren't tested."}, "notes": ["Spin–orbit coupling is left out. Where an edge is made of the levels of Te, other than s levels, it can change that carrier's mass severalfold, and the other values change with the mass.", "Masses are in electron masses, at the polar phonons' energy from each band edge, and α is the Fröhlich coupling. The model leaves out short-range forces, which can trap a carrier whatever its α.", "The remaining notes are on the crystal's structure and ground state.", "r²SCAN+rVV10 puts Cu's and Ag's filled d levels too high, so such a compound's gap is typically 0.6 to 1.1 eV too narrow, and can close.", "With spin–orbit coupling a gap in r²SCAN+rVV10 is usually too narrow, so it needn't be nearer the real one than the gap without."], "caution": "Some of these results are doubtful; see the notes after them.", "values": {"electron_frohlich_coupling": 0.444, "electron_polaron_binding_meV": 8.7, "electron_polaron_mass_m_e": 0.15, "hole_frohlich_coupling": 0.753, "hole_polaron_binding_meV": 15, "hole_polaron_mass_m_e": 0.48, "mean_longitudinal_polar_phonon_meV": 19}, "structure": {"cell": {"a": 4.424, "c": 9.887}, "sites": [["K", "2a", 0, 0, 0], ["Cu", "2c", "1/3", "2/3", 0.25], ["Te", "2d", "1/3", "2/3", 0.75]], "relaxed_in": "r²SCAN+rVV10", "starting_structure": "a measured one from the Crystallography Open Database"}, "ground_state": {"method": "r²SCAN+rVV10", "program": "dft", "energy_above_hull_meV_per_atom": 2, "magnetic_order": "none"}, "notes_on_the_results": {"notes": ["ε∞ is 6.53 and ε₀ is 8.65, and 1/ε∞ − 1/ε₀, as a mean over directions, is 0.0403. The longitudinal polar modes that screen most lie between 14 and 24 meV.", "Electrons, at Γ: the conductivity mass is 0.14, and α uses ⟨√m⟩² = 0.15. Summed over the polar modes, α is 0.44, and with a mean phonon of 20 meV the length √(ħ/2mω) is 35.4 Å. The polaron is bound by 8.7 meV, and its mass is 0.15. By direction and band, the masses run from about 0.11 to 0.37 or more, so one mass stands for them only roughly.", "Holes, at Γ: the conductivity mass is 0.41, and α uses ⟨√m⟩² = 0.41, over 2 bands. Summed over the polar modes, α is 0.75, and with a mean phonon of 20 meV the length √(ħ/2mω) is 21.8 Å. The polaron is bound by 15.0 meV, and its mass is 0.48. With the band's anisotropy, the coupling is taken to add to the polaron's mass as α = 0.90 would in a round band. By direction and band, the masses run from about 0.097 to 3.6 or more, so one mass stands for them only roughly.", "With so narrow a calculated gap, ε∞ and a light band's mass can be far off, and the polarons' values with them."]}, "run_times": {"this_property": ["r²SCAN+rVV10 finite-difference Γ-point phonons with their ground state (6 atoms, 196 k-points): 24 s on 16 vCPUs (AMD EPYC).", "r²SCAN DFPT permittivity and Born charges with their ground state (6 atoms, 196 k-points, 1,014-point k-mesh for the density and further k-points of its own for the field's response): 56 s on 16 vCPUs (AMD EPYC).", "r²SCAN+rVV10 single point with band energies (6 atoms, 75 k-points, bands at 42 k-points): 9 s on 4 vCPUs (AMD EPYC).", "Together these used 22 vCPU-minutes."]}}